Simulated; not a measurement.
{"material": "amorphous SiO₂/largely crystalline HfO₂ with an oxide layer of 75% Ba and 25% Yb", "family": "dipole layers between amorphous silica and largely crystalline hafnia", "design": {"dopant": "Yb", "codopant": "Ba", "share": 75}, "added_cations_1e14_per_cm2": {"Ba": 5.44, "Yb": 1.81}, "method": "Learned potentials made this structure. NEP89 quenched the two films, and PET-MAD relaxed them, and then, with every mass set to 25 u, melted the middle of the stack at 5000 K, held it at 3200 K for 4.5 ps, cooled it to 1400 K in 9 ps and then to 100 K, and relaxed it. r²SCAN in VASP at 420 eV (PAW, Γ point, dipole correction) then relaxed it for up to 12 steps, towards 0.12 eV/Å. Atoms tagged 0 stayed where the potentials put them, and those tagged 2 moved as one body. A threshold shift is the vacuum step of a blank, which is the same stack with a layer of HfO₂, less this stack's. The learned potential is poor for open 4f shells, so it melted Lu in place of Yb, and only the DFT relaxation tells the two apart. There Yb is trivalent, with its 4f electrons held in the core, so their levels are left out of the gap. Our DFT code has no PAW file of Eu, Gd or Yb with 4f in the core, so VASP calculated these cells. The undoped ones are our DFT code's.", "check_against_measurements": "This method missed its check: for six elements, differences between mean shifts were 0.32 V off, where 0.25 was allowed and predicting no change gives 0.44. That supports a large change's direction, and not its size. The other quantities are unchecked. No measured shift was compared for Ba. No measured shift was compared for Yb.", "limits": "There is no silicon channel, gate metal or fixed charge, and the layer was put at the interface by hand. The potentials have no explicit long-range electrostatics. PET-MAD's energies favour large dipoles more than r²SCAN's do, so it probably exaggerates differences between layers. The slab's free faces can set its gap. The melt's height is fixed by an assumed volume for each oxide, which the added thickness mostly repeats.", "note": "This is one small glass. Its step scatters from glass to glass by 0.6 to 1.2 V, depending on the layer, so only the mean of many is a prediction. A state's shares are of its weight inside VASP's PAW spheres, and another division would give other shares.", "zero_of_the_shifts": "The blank only adds HfO₂ to HfO₂, which should shift nothing, yet its vacuum step lies 0.26 ± 0.05 V from that of the stack with no layer, for an unknown cause. So the zero of these shifts is unsure by about that much, and those from the blank were mostly more negative than the measured ones.", "threshold_shift_of_all_cells_V": {"mean": -1.179, "standard_error": 0.086, "cells": 127, "mean_from_the_stack_with_no_layer": -0.911}, "r2SCAN": {"vacuum_step_hafnia_less_silica_eV": -2.299, "slab_gap_eV": 2.99, "highest_filled_state_shares": {"Si": 0.02, "O": 0.95, "Hf": 0.0, "Ba": 0.03, "Yb": 0.0}, "lowest_empty_state_shares": {"Si": 0.0, "O": 0.16, "Hf": 0.84, "Ba": 0.0, "Yb": 0.0}, "threshold_shift_V": 0.755, "largest_force_left_eV_per_angstrom": 0.29, "dopants": {"Ba": {"effective_coordination_number": 4.54, "oxygen_bond_angstrom": 2.655, "share_of_its_oxygens_on_Si": 0.48, "share_of_its_oxygens_on_Hf": 0.57}, "Yb": {"effective_coordination_number": 5.13, "oxygen_bond_angstrom": 2.194, "share_of_its_oxygens_on_Si": 0.18, "share_of_its_oxygens_on_Hf": 0.91}}, "Si_O_Si_bridges": 43, "oxygens_on_one_Si": 10, "O_O_bonds": 0}, "structure_from_the_learned_potentials": {"cell_angstrom": [10.5, 10.5, 30.0], "elements": "Si O Si Si Si O O O O Si O O Si O O O O O Si O O Si O O Si Si O Si O Si O O O O Si O O Si O Si O O O Si Si O Si Si Si O Si O O O Si O O O O O O O O Si O O O O O Si O O Hf O Hf O O O O O O Hf O O O Hf Hf O Hf O O Hf Hf Hf O O Hf O Hf O O Hf Hf Hf O Hf O O O Hf O O Hf Hf Hf O O O O O O Hf O O Hf O O O O O O O O O O Hf O O Hf Hf O O O O Ba O O Yb Yb Ba Ba O O O Ba O Ba O O Ba O", "tags": "00001001110001000001110011011001110110111000011011000011100110111100100022121212221221212222211121112112212222112212212112211122222111111211111111111111111111111", "positions_angstrom": [[8.664, 9.329, 6.486], [10.185, 8.838, 6.425], [7.684, 6.596, 6.339], [7.259, 2.282, 8.765], [8.943, 8.491, 11.439], [2.057, 10.131, 6.407], [5.978, 1.662, 7.971], [2.409, 5.835, 11.704], [4.181, 7.604, 12.092], [2.79, 2.385, 9.358], [9.453, 3.037, 5.492], [3.985, 9.291, 7.882], [4.941, 5.082, 6.512], [10.36, 8.184, 10.716], [10.035, 4.465, 7.741], [1.264, 8.725, 8.471], [8.048, 9.364, 8.006], [1.68, 3.224, 8.538], [7.469, 8.053, 8.806], [3.57, 9.76, 13.132], [3.566, 7.281, 9.671], [2.423, 10.443, 14.113], [6.226, 5.941, 5.996], [8.746, 0.332, 5.876], [5.215, 4.371, 9.442], [3.745, 6.407, 11.056], [8.416, 2.32, 7.65], [9.24, 0.893, 10.726], [4.202, 3.157, 9.437], [5.539, 1.998, 6.426], [4.389, 0.881, 6.155], [2.468, 3.784, 13.149], [2.102, 9.329, 10.976], [7.881, 1.312, 9.888], [3.386, 0.126, 7.196], [2.516, 2.114, 10.943], [0.4, 4.97, 10.101], [2.026, 5.938, 6.36], [7.139, 3.738, 18.779], [3.542, 9.066, 11.668], [6.75, 3.721, 9.431], [6.88, 1.986, 5.503], [7.811, 8.13, 5.738], [4.512, 8.522, 9.184], [0.859, 4.606, 8.655], [9.716, 2.157, 11.534], [3.01, 2.442, 12.473], [1.22, 8.806, 6.849], [5.815, 2.195, 13.796], [4.951, 5.326, 10.744], [9.922, 4.499, 6.112], [8.8, 5.603, 5.717], [1.813, 5.718, 7.961], [5.887, 7.891, 8.665], [1.726, 5.231, 13.112], [2.191, 1.379, 13.406], [8.595, 7.733, 12.776], [4.932, 5.23, 8.116], [3.539, 5.602, 5.894], [10.472, 0.152, 9.86], [0.969, 9.762, 14.285], [0.9, 5.006, 5.596], [4.631, 9.522, 10.507], [0.826, 9.252, 9.95], [7.825, 7.969, 10.352], [0.115, 5.045, 13.098], [4.967, 3.49, 6.202], [1.839, 7.519, 6.107], [9.284, 0.24, 15.59], [8.409, 1.913, 6.079], [7.998, 6.759, 7.954], [3.024, 1.074, 8.44], [6.232, 5.258, 22.982], [7.343, 3.508, 22.691], [2.538, 10.229, 20.341], [10.065, 0.006, 22.494], [0.921, 1.807, 17.076], [7.674, 1.759, 24.505], [2.766, 0.091, 15.71], [4.865, 1.755, 24.457], [10.064, 3.501, 22.49], [3.567, 0.005, 24.08], [0.577, 6.209, 18.302], [2.095, 0.004, 22.688], [7.345, 0.01, 22.692], [0.652, 10.354, 16.358], [0.98, 1.755, 22.971], [1.236, 8.811, 20.877], [0.982, 8.755, 22.973], [2.423, 8.756, 24.503], [2.422, 1.758, 24.497], [8.82, 3.505, 24.078], [0.982, 5.254, 22.972], [8.167, 3.258, 20.364], [7.252, 10.378, 19.02], [5.712, 7.428, 18.682], [6.232, 8.759, 22.98], [8.264, 5.302, 16.696], [8.018, 7.027, 20.647], [8.398, 7.061, 18.649], [4.816, 0.008, 22.498], [4.653, 6.754, 20.318], [9.447, 5.229, 18.372], [8.819, 0.008, 24.08], [7.676, 5.256, 24.508], [0.307, 1.533, 18.919], [10.117, 1.756, 24.45], [4.866, 5.257, 24.456], [2.094, 7.005, 22.69], [6.229, 1.758, 22.981], [7.168, 1.594, 13.178], [7.626, 8.471, 16.062], [3.568, 7.004, 24.082], [3.565, 3.505, 24.081], [8.193, 10.446, 20.735], [10.062, 7.004, 22.49], [4.866, 8.755, 24.453], [9.616, 10.484, 18.168], [2.423, 5.255, 24.502], [9.278, 1.541, 20.427], [6.747, 1.794, 20.938], [8.822, 7.006, 24.081], [7.676, 8.762, 24.507], [9.85, 3.351, 18.888], [6.981, 6.933, 17.116], [3.863, 8.622, 20.161], [4.814, 7.006, 22.497], [10.118, 5.253, 24.447], [4.814, 3.506, 22.498], [2.095, 3.507, 22.685], [10.118, 8.751, 24.449], [5.61, 5.642, 16.559], [9.126, 8.7, 20.515], [0.473, 8.481, 16.827], [1.595, 1.568, 20.58], [7.844, 10.433, 16.977], [4.592, 3.102, 17.231], [7.344, 7.009, 22.697], [5.443, 9.497, 19.09], [6.421, 3.713, 16.71], [1.551, 10.174, 18.637], [8.942, 5.242, 20.45], [3.536, 5.45, 19.582], [4.155, 0.538, 19.134], [4.439, 3.058, 19.902], [6.534, 8.683, 20.902], [2.09, 6.058, 14.449], [0.214, 8.362, 18.914], [4.498, 0.999, 16.667], [9.653, 2.265, 13.985], [6.617, 9.597, 13.528], [8.725, 10.102, 11.658], [6.166, 3.506, 14.704], [4.63, 2.428, 12.624], [8.894, 4.887, 11.204], [6.312, 5.624, 20.878], [10.218, 7.273, 14.717], [5.144, 1.008, 14.697], [5.649, 9.766, 17.138], [2.992, 5.359, 16.803], [6.984, 1.691, 16.736]]}, "structure_after_r2SCAN": {"cell_angstrom": [10.5, 10.5, 30.0], "elements": "Si O Si Si Si O O O O Si O O Si O O O O O Si O O Si O O Si Si O Si O Si O O O O Si O O Si O Si O O O Si Si O Si Si Si O Si O O O Si O O O O O O O O Si O O O O O Si O O Hf O Hf O O O O O O Hf O O O Hf Hf O Hf O O Hf Hf Hf O O Hf O Hf O O Hf Hf Hf O Hf O O O Hf O O Hf Hf Hf O O O O O O Hf O O Hf O O O O O O O O O O Hf O O Hf Hf O O O O Ba O O Yb Yb Ba Ba O O O Ba O Ba O O Ba O", "tags": "00001001110001000001110011011001110110111000011011000011100110111100100022121212221221212222211121112112212222112212212112211122222111111211111111111111111111111", "positions_angstrom": [[8.664, 9.329, 6.486], [10.185, 8.838, 6.425], [7.684, 6.596, 6.339], [7.259, 2.282, 8.765], [8.955, 8.479, 11.426], [2.057, 10.131, 6.407], [5.978, 1.662, 7.971], [2.383, 5.837, 11.666], [4.164, 7.591, 12.082], [2.795, 2.389, 9.348], [9.453, 3.037, 5.492], [3.985, 9.291, 7.882], [4.941, 5.082, 6.512], [10.373, 8.178, 10.709], [10.035, 4.465, 7.741], [1.264, 8.725, 8.471], [8.048, 9.364, 8.006], [1.68, 3.224, 8.538], [7.469, 8.053, 8.806], [3.592, 9.748, 13.122], [3.555, 7.287, 9.66], [2.45, 10.458, 14.074], [6.226, 5.941, 5.996], [8.746, 0.332, 5.876], [5.216, 4.37, 9.438], [3.73, 6.402, 11.036], [8.416, 2.32, 7.65], [9.242, 0.884, 10.704], [4.208, 3.154, 9.418], [5.539, 1.998, 6.426], [4.389, 0.881, 6.155], [2.548, 3.814, 13.129], [2.104, 9.344, 10.972], [7.877, 1.301, 9.88], [3.386, 0.126, 7.196], [2.53, 2.122, 10.934], [0.41, 4.982, 10.101], [2.026, 5.938, 6.36], [7.189, 3.738, 18.68], [3.542, 9.061, 11.656], [6.754, 3.724, 9.425], [6.88, 1.986, 5.503], [7.811, 8.13, 5.738], [4.512, 8.522, 9.184], [0.859, 4.606, 8.655], [9.734, 2.148, 11.508], [3.062, 2.465, 12.442], [1.22, 8.806, 6.849], [5.867, 2.177, 13.698], [4.937, 5.323, 10.739], [9.922, 4.499, 6.112], [8.8, 5.603, 5.717], [1.813, 5.718, 7.961], [5.887, 7.891, 8.665], [1.736, 5.218, 13.075], [2.273, 1.409, 13.401], [8.612, 7.724, 12.769], [4.932, 5.23, 8.116], [3.539, 5.602, 5.894], [10.469, 0.148, 9.832], [0.987, 9.792, 14.217], [0.9, 5.006, 5.596], [4.64, 9.517, 10.506], [0.83, 9.254, 9.942], [7.832, 7.957, 10.349], [0.132, 4.979, 13.106], [4.967, 3.49, 6.202], [1.839, 7.519, 6.107], [9.287, 0.182, 15.501], [8.409, 1.913, 6.079], [7.998, 6.759, 7.954], [3.024, 1.074, 8.44], [6.2, 5.227, 22.839], [7.312, 3.477, 22.548], [2.539, 10.222, 20.232], [10.033, -0.026, 22.351], [0.879, 1.793, 16.994], [7.642, 1.728, 24.362], [2.782, 0.077, 15.676], [4.834, 1.724, 24.314], [10.032, 3.47, 22.346], [3.536, -0.026, 23.937], [0.497, 6.212, 18.231], [2.064, -0.027, 22.545], [7.313, -0.021, 22.549], [0.654, 10.347, 16.273], [0.948, 1.724, 22.828], [1.24, 8.792, 20.754], [0.95, 8.724, 22.83], [2.392, 8.725, 24.36], [2.391, 1.727, 24.353], [8.788, 3.474, 23.935], [0.95, 5.223, 22.828], [8.193, 3.216, 20.268], [7.23, 10.33, 18.899], [5.656, 7.431, 18.516], [6.201, 8.728, 22.837], [8.27, 5.258, 16.593], [8.012, 6.985, 20.542], [8.316, 6.979, 18.563], [4.784, -0.023, 22.354], [4.641, 6.762, 20.176], [9.406, 5.185, 18.29], [8.787, -0.024, 23.937], [7.644, 5.225, 24.364], [0.287, 1.496, 18.835], [10.086, 1.725, 24.307], [4.834, 5.226, 24.313], [2.062, 6.974, 22.546], [6.198, 1.727, 22.838], [7.191, 1.522, 13.078], [7.639, 8.439, 15.991], [3.536, 6.973, 23.938], [3.534, 3.474, 23.937], [8.163, 10.405, 20.607], [10.031, 6.973, 22.347], [4.834, 8.724, 24.31], [9.611, 10.444, 18.071], [2.391, 5.224, 24.359], [9.258, 1.482, 20.306], [6.75, 1.761, 20.816], [8.79, 6.974, 23.938], [7.644, 8.73, 24.364], [9.868, 3.331, 18.842], [6.976, 6.898, 17.0], [3.854, 8.622, 20.034], [4.783, 6.975, 22.354], [10.086, 5.222, 24.303], [4.783, 3.474, 22.355], [2.063, 3.476, 22.542], [10.086, 8.72, 24.306], [5.638, 5.604, 16.423], [9.095, 8.66, 20.395], [0.54, 8.479, 16.752], [1.559, 1.54, 20.505], [7.866, 10.413, 16.87], [4.657, 3.1, 17.114], [7.312, 6.978, 22.554], [5.429, 9.486, 18.94], [6.484, 3.694, 16.59], [1.537, 10.185, 18.555], [8.92, 5.205, 20.375], [3.526, 5.455, 19.451], [4.146, 0.531, 19.021], [4.476, 3.072, 19.749], [6.502, 8.642, 20.771], [2.102, 6.083, 14.39], [0.209, 8.353, 18.822], [4.501, 1.014, 16.581], [9.592, 2.275, 13.954], [6.622, 9.548, 13.483], [8.737, 10.089, 11.634], [6.29, 3.481, 14.595], [4.686, 2.461, 12.549], [8.906, 4.836, 11.196], [6.276, 5.619, 20.743], [10.232, 7.243, 14.685], [5.164, 1.034, 14.628], [5.657, 9.789, 17.006], [3.062, 5.404, 16.663], [7.082, 1.702, 16.636]]}, "run_times": ["melt and quench of 2 cells with the learned potential PET-MAD, 64 runs (161 atoms): 2,278 to 5,481 s each on 4 vCPUs (AMD EPYC, Intel Xeon).", "r²SCAN relaxation in VASP, 127 runs (161 atoms): 1,347 to 9,140 s each on 16 vCPUs (AMD EPYC, Intel Xeon).", "HSE06 single point in VASP, 4 runs (161 atoms): 1,898 to 2,344 s each on 16 vCPUs (AMD EPYC)."]}